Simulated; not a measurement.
{"formula": "Ba4Ir3TaO12", "space_group": "R-3m", "property": "surface energy and band edges", "of": {"face": "(1 0 -1 4)", "termination": "half a plane of Ba2O2, with Ir at 0.64 Å beneath it as cut"}, "method": {"name": "r²SCAN on a slab, with HSE06 for the band edges that are marked so", "program": "dft", "known_error": "In our tests on ten faces, ionisation energies were on average 0.4 eV off in HSE06 and 0.8 in r²SCAN, and up to 1.1 and 1.7 too low (MgO), and seven faces' affinities 0.3 and 0.4 eV off on average, and up to 0.9 and 1.2; the surface energy is untested."}, "notes": ["The band edges are the crystal's own, and leave out the face's states in the gap.", "The cut leaves half of one plane on each side, and a face that ends in a whole plane can have very different values.", "The cut breaks 29.7 Ba–O (2.77 to 3.02 Å) and 5.9 Ir–O (2.05 Å) bonds per nm², for the two new faces together.", "The slab is bare and stoichiometric. A learned potential (PET-OMat) chose its cut and starting positions, from which r²SCAN relaxed it, with its middle held. A reconstruction may have been missed.", "The values leave out spin–orbit coupling."], "caution": "The crystal's structure or ground state is in some doubt; see the notes after the results.", "values": {"surface_energy_J_per_m2": 1.49, "ionisation_energy_eV": 3.02, "electron_affinity_eV": 2.66, "ionisation_energy_hse06_eV": 3.72, "electron_affinity_hse06_eV": 2.43, "gap_at_face_eV": 0.26, "empty_surface_states_below_conduction_bottom_eV": 0.1, "tensile_surface_stress_averaged_over_directions_N_per_m": 0.7, "outer_atoms_move_out_from_slab_middle_A": {"O": 0.07, "Ba": -0.28}}, "structure": {"cell": {"a": 5.784, "c": 28.613}, "sites": [["Ba", "6c", 0, 0, 0.2145], ["Ba", "6c", 0, 0, 0.3706], ["Ir", "3a", 0, 0, 0], ["Ir", "6c", 0, 0, 0.0877], ["Ta", "3b", 0, 0, 0.5], ["O", "18h", 0.1598, 0.8402, 0.9563], ["O", "18h", 0.1632, 0.8368, 0.5394]], "relaxed_in": "r²SCAN", "starting_structure": "a guess, made by putting other elements into another crystal's structure, and relaxing or resizing it with learned potentials", "slab": {"atoms": 100, "thickness_A": 20.5, "surface_cell": {"a": 5.78, "b": 11.64, "gamma": 90.0}}}, "ground_state": {"method": "r²SCAN", "program": "dft", "energy_above_hull_meV_per_atom": 0, "magnetic_order": "none"}, "notes_on_the_results": {"notes": ["The band edges in HSE06 rest on its gap for the crystal, of 1.29 eV. In our tests on eight semiconductors of Ru or Ir, HSE06's gaps were 0.3 eV wider than measured on average, and r²SCAN's were the nearer in six.", "Another cut of this face gives 1.51 J/m².", "The remaining notes are on the crystal's structure and ground state.", "In r²SCAN, a gap as narrow as this crystal's is often half the real one, or less."]}, "run_times": {"this_property": ["The learned potential PET-OMat, first guess at the structure, which DFT may not use (20 atoms): 11 s on 4 vCPUs (AMD EPYC).", "The learned potential PET-OMat, screening and relaxations of candidate slabs, 4 runs: from 2.6 min (at most 200 atoms, 1 face) to 6.9 min (at most 128 atoms, 13 faces) on 16 vCPUs, summing to 19 min.", "r²SCAN relaxation in a fixed cell, 10 runs (cell with vacuum): from 68 s (60 atoms, 16 k-points, 11 steps) to 8.8 min (100 atoms, 28 k-points, 7 steps) on 16 vCPUs, summing to 29 min.", "r²SCAN single point, 19 runs: from 20 s (60 atoms, 6 k-points, cell with vacuum) to 12 min (100 atoms, 60 k-points, cell with vacuum) on 16 vCPUs, summing to 47 min.", "r²SCAN single point, 3 runs (20 atoms): from 35 s (120 k-points) to 54 s (135 k-points) on 4 vCPUs (Intel Xeon), summing to 2.1 min.", "r²SCAN single point (200 atoms, 30 k-points, cell with vacuum): 8.0 min on 32 vCPUs (Intel Xeon).", "r²SCAN single point with band energies, 2 runs (100 atoms, 15 k-points, bands at 18 k-points, cell with vacuum): 1.8 to 3.1 min each on 16 vCPUs (Intel Xeon).", "r²SCAN single point with band energies (20 atoms, 64 k-points, bands at 1 k-point): 12 s on 4 vCPUs (Intel Xeon).", "HSE06 single point, 5 runs: from 33 s (20 atoms, 64 k-points) to 7.1 min (60 atoms, 8 k-points, cell with vacuum) on 16 vCPUs, summing to 18 min.", "Together these used 36 vCPU-hours.", "These runs were for 5 cuts of its faces together."]}}